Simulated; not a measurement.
{"formula": "Rb2LaNpSe4", "space_group": "P2/m", "property": "Mössbauer parameters", "of": {"nucleus": "237Np"}, "method": {"name": "r²SCAN+rVV10", "program": "dft", "known_error": "In our tests its isomer shifts missed 6 measured ones by 6 mm/s on average, of a range of 92."}, "notes": ["The parameters are for atoms at rest. They are calculated with harder PAW data than usual. Velocities are for the γ ray of 59.54 keV. The coupling is eQVzz, for the ground level's tabulated quadrupole moment Q of +3886 mb (Stone, IAEA, INDC(NDS)-0833, 2021).", "The isomer shift is against NpAl₂, from the density at the nucleus by a straight line that is fitted to the measured shifts of 6 sites. So few sites, of which only one is in a metal, make the known error itself unsure. The one of Np(VI) was missed by 16 mm/s when it was left out of the fit. We haven't compared this nucleus's calculated couplings with measured ones.", "Spin–orbit coupling is left out, which can move the gradients at and beside Np. In our tests it moved some heavy elements' by next to nothing, and Bi's in Bi₂Se₃ by over half.", "The gradients are those of the magnetic state, whose order, uneven filling of the orbitals or slight distortion can give a site a gradient or an asymmetry that the structure's symmetry forbids.", "The remaining notes are on the crystal's structure and ground state.", "A partly filled 5f shell has several states in r²SCAN, and a calculation can end in one that is up to 0.1 eV per atom above the lowest, with another gap and another ranking of the magnetic orders.", "The ground state's moments on neptunium are the spins alone, without the orbital moments that spin–orbit coupling brings. The real moments on neptunium, and their order, may be quite different, or they may vanish.", "r²SCAN puts the filled 5f levels of neptunium too high and the empty ones too low, so the real gap may be much wider than r²SCAN's.", "With spin–orbit coupling a gap in r²SCAN+rVV10 is usually too narrow, so it needn't be nearer the real one than the gap without.", "r²SCAN+rVV10 can choose the wrong magnetic order, or give one to a crystal that really has none."], "caution": "The crystal's structure or ground state is in some doubt; see the notes after the results.", "structure": {"cell": {"a": 7.601, "b": 4.388, "c": 8.271, "beta": 107.82}, "sites": [["Rb", "1a", 0, 0, 0], ["Rb", "1e", 0.5, 0.5, 0], ["La", "1f", 0, 0.5, 0.5], ["Np", "1g", 0.5, 0, 0.5], ["Se", "2m", 0.2395, 0, 0.7042], ["Se", "2n", 0.2709, 0.5, 0.2985]], "relaxed_in": "r²SCAN+rVV10", "starting_structure": "a calculated one from the Alexandria database"}, "values": {"sites": {"Np": {"isomer_shift_mm_per_s": 24, "quadrupole_coupling_mm_per_s": null}}}, "ground_state": {"method": "r²SCAN+rVV10", "program": "dft", "energy_above_hull_meV_per_atom": 1, "magnetic_order": "antiferromagnetic", "kind_of_order_is_decided_in_this_method": false}, "notes_on_the_results": {"notes": ["At Np the calculation gives a quadrupole coupling eQVzz of +23.12 mm/s, from Vzz = +11.8 at 62° to its shortest bond (to Se) and η = 0.10, with Vzz in 10²¹ V/m².", "No quadrupole coupling is given as a value, since the f shell may be partly filled, and this calculation can't be relied on for which of its orbitals are filled.", "No hyperfine field is given, since at Np it usually comes mostly from the 5f electrons' orbital moment, which needs spin–orbit coupling.", "The remaining notes are on the crystal's structure and ground state.", "The magnetic order is undecided, since the lowest states are too close to rank with confidence.", "The gap depends on the order: in r²SCAN+rVV10 and on the same k-points, another state, with a net moment of 4.0 μB per formula unit, has a gap that is 0.16 eV narrower."]}, "run_times": {"this_property": ["r²SCAN+rVV10 single point with electric field gradients (16 atoms, 72 k-points, spin-polarised, 800 eV cutoff): 2.2 min on 16 vCPUs (Intel Xeon)."]}}